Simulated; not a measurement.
{"material": "Al0.67Sc0.33N with Ga on 8.33% of the cation sites, as a (0001) film at +1% biaxial strain", "wanted": "its permittivity, stiffness and piezoelectric constants", "series": ["Al0.67Sc0.33N with 4 X on cation sites, in a cell of 48 formula units, as a film at +1% strain: the element X changes", "Al0.67Sc0.33N with 4 Ga on cation sites, in a cell of 48 formula units, as a film: the strain changes", "Al0.67Sc0.33N with n Ga on cation sites, in a cell of 48 formula units, as a film at +1% strain: the number n changes"], "method": "Plane-wave PAW DFT in our DFT code, at 0 K, in a neutral periodic cell of 48 formula units, Al28Sc16Ga4N48, with a smooth cutoff centred at 570 eV (510 in HSE06). Structures were searched with the learned potential PET-MAD, and relaxed on the forces of r²SCAN+rVV10. The cations are in one fixed quasi-random arrangement. The film is a bulk cell with no surfaces, whose plane is held at this strain from the same composition's stress-free wurtzite phase (positive is tensile). Its height is free. Values in r²SCAN, PBEsol and LDA are each relaxed again in that functional, on its own lattice. Gaps are between the last filled and the first empty level on four k-points that include Γ, after a search for lower electronic states, and HSE06's are on the r²SCAN+rVV10 structures. Optical permittivities and Born charges are by perturbation theory, on k-points that our DFT code refines. The ions' harmonic response, the stiffness and the Berry phases are by finite differences on the k-point (¼, ¼, ¼).", "definitions": "Permittivities are relative and at fixed strain, stiffnesses are at fixed field, and piezoelectric constants are the proper ones. All are those of one domain, with no part from moving walls, hopping defects or a change of phase. Axis 3 is c, from a cation to the anion that it bonds along c, and the tensors are averaged about it. d33f = e33/C33 and e31f = e31 − e33·C13/C33 are a clamped film's, kt² = e33²/(e33² + ε₀·ε33·C33), and the sound speed is the longitudinal one at open circuit. Stiffnesses are the slopes of the stress in the strained state, and C13 is that of σ3. The effective polar frequency is that at which one vibration with all the Born charges' strength would give the ions' part of the permittivity. The shifts are means along axis 3, for a field or a strain along it, and linearity is tested only there. Coordinations are Hoppe's effective ones.", "known_errors": ["Mean errors of r²SCAN+rVV10 against measurements at room temperature, with marks that were set beforehand: undoped wurtzites' stiffness, 5% on 15 values (mark 10%); undoped wurtzites' piezoelectric constants, 17% on 6 values (mark 20%); undoped wurtzites' static permittivity, 8% on 5 values (mark 15%); AlScN's stiffness, 5% on 14 values (mark 10%) and 8% on 6 changes with doping (mark 50%); AlScN's piezoelectric constants e, 10% on 11 values (mark 20%) and 22% on 2 changes with doping (mark 50%); AlScN's piezoelectric constants d, 13% on 7 values (mark 30%); d33 in wurtzite alloys other than AlScN, 57% on 4 values (mark 30%), which misses; their gain in d33, 37% on 6 changes with doping (mark 50%); AlN alloys' coupling, 36% on 7 values (mark 30%) and 65% on 2 changes with doping (mark 50%), which misses; AlN alloys' sound speed, 6% on 5 values (mark 7%) and 20% on 3 changes with doping (mark 50%); AlN alloys' static permittivity, 19% on 8 values (mark 20%); wurtzites' optical permittivity, 12% on 11 values (mark 10%) and 37% on 5 changes with doping (mark 50%), which misses.", "For AlN and its alloys alone, the sizes were off by these amounts: static permittivity −35 to +15% (9 values); constants e −13 to +24% (14 values); constants d −22 to +28% (9 values); coupling −4 to +94% (7 values); stiffness −16 to +14% (19 values); optical permittivity −6 to −3% (3 values).", "Most alloys' measured values are films' or resonators', and laboratories differ by up to about half, so that error may not all be the method's. Strained films, GaN's piezoelectric constants and hosts other than AlN, GaN and ZnO weren't checked against measurements.", "Against denser k-meshes, in three alloys, the semilocal permittivities, stiffnesses and e33 moved by 0.2% at most, and the shears' e by under 2%.", "In 8 polar cells VASP, along our DFT code's patterns of shifts, differed on average by 12.6% in the ions' part of ε33, 1.2% in e33 and 0.3% in C33.", "In 12 nitride alloys, the standard deviation between two or three quasi-random arrangements was 0 to 8% in e33, 1 to 12% in d33f and 0 to 5% in ε33."], "phases": {"wurtzite": {"static_permittivity_33": {"r²SCAN+rVV10": 14.0, "r²SCAN": 13.93, "PBEsol": 15.13, "LDA": 15.01}, "static_permittivity_11": {"r²SCAN+rVV10": 9.72, "r²SCAN": 9.77, "PBEsol": 10.29, "LDA": 10.09}, "optical_permittivity_33": {"r²SCAN+rVV10": 5.35, "r²SCAN": 5.32, "PBEsol": 5.87, "LDA": 5.81}, "optical_permittivity_11": {"r²SCAN+rVV10": 5.09, "r²SCAN": 5.07, "PBEsol": 5.53, "LDA": 5.48}, "e33_C_per_m2": {"r²SCAN+rVV10": 2.84, "r²SCAN": 2.72, "PBEsol": 3.02, "LDA": 3.21}, "e31_C_per_m2": {"r²SCAN+rVV10": -0.71, "r²SCAN": -0.67, "PBEsol": -0.75, "LDA": -0.8}, "e15_C_per_m2": {"r²SCAN+rVV10": -0.18, "r²SCAN": -0.17, "PBEsol": -0.19, "LDA": -0.2}, "d33f_pm_per_V": {"r²SCAN+rVV10": 15.13, "r²SCAN": 14.26, "PBEsol": 18.35, "LDA": 19.23}, "e31f_C_per_m2": {"r²SCAN+rVV10": -2.7, "r²SCAN": -2.5, "PBEsol": -3.12, "LDA": -3.46}, "thickness_coupling_kt2_percent": {"r²SCAN+rVV10": 25.7, "r²SCAN": 23.9, "PBEsol": 29.3, "LDA": 31.7}, "C33_GPa": {"r²SCAN+rVV10": 187, "r²SCAN": 191, "PBEsol": 165, "LDA": 167}, "C11_GPa": {"r²SCAN+rVV10": 301, "r²SCAN": 299, "PBEsol": 286, "LDA": 301}, "C12_GPa": {"r²SCAN+rVV10": 145, "r²SCAN": 141, "PBEsol": 143, "LDA": 155}, "C13_GPa": {"r²SCAN+rVV10": 131, "r²SCAN": 128, "PBEsol": 129, "LDA": 138}, "C44_GPa": {"r²SCAN+rVV10": 107, "r²SCAN": 106, "PBEsol": 101, "LDA": 106}, "sound_speed_along_c_km_per_s": {"r²SCAN+rVV10": 8.38, "r²SCAN": 8.38, "PBEsol": 8.04, "LDA": 8.13}, "gap_eV": {"r²SCAN+rVV10": 3.46, "r²SCAN": 3.52, "PBEsol": 2.96, "LDA": 2.88, "HSE06": 4.32}, "lattice_constants_A": {"r²SCAN+rVV10": [3.299, 4.955], "r²SCAN": [3.301, 4.975], "PBEsol": [3.304, 4.933], "LDA": [3.28, 4.873]}, "what_explains_them_in_r²SCAN+rVV10": {"c_over_a": 1.502, "mean_u": 0.3999, "least_and_most_buckling_of_a_column_A": [0.31, 0.6], "volume_per_cation_site_A3": 23.35, "density_g_per_cm3": 3.595, "by_element": {"Al": {"coordination": 4.0, "bond_A": 1.913, "bader_charge_e": 2.49, "born_charge_11_33_e": [2.65, 2.78], "shift_against_N_pm_per_MV_per_cm": 0.29, "shift_against_N_pm_per_percent_of_strain": 1.2}, "Sc": {"coordination": 4.0, "bond_A": 2.084, "bader_charge_e": 1.89, "born_charge_11_33_e": [3.0, 3.29], "shift_against_N_pm_per_MV_per_cm": 0.5, "shift_against_N_pm_per_percent_of_strain": 2.44}, "Ga": {"coordination": 4.0, "bond_A": 1.966, "bader_charge_e": 1.63, "born_charge_11_33_e": [2.66, 2.88], "shift_against_N_pm_per_MV_per_cm": 0.36, "shift_against_N_pm_per_percent_of_strain": 1.04}, "N": {"coordination": 3.8, "bond_A": 1.958, "bader_charge_e": -2.22, "born_charge_11_33_e": [-2.76, -2.96]}}, "mean_stress_in_the_plane_GPa": 2.8, "effective_polar_frequency_11_33_per_cm": [594, 465], "ions'_part_of_the_permittivity_33": {"linear": 8.66, "between fields of ±1 MV/cm": 8.65}, "with_the_ions_clamped": {"e33_C_per_m2": -0.48, "C33_GPa": 350}, "ions'_part_of_e33_C_per_m2": {"linear": 3.32, "between strains of ±0.5%": 3.32}}}}, "changes": {"from": "Al0.67Sc0.33N with Ga on 8.33% of the cation sites, as a (0001) film at 0% biaxial strain", "the wurtzite phase's static permittivity along c": {"r²SCAN+rVV10": 0.93, "r²SCAN": 0.89, "PBEsol": 1.12, "LDA": 1.16, "methods_agree_on_the_sign": "yes"}, "the wurtzite phase's e33, in C/m²": {"r²SCAN+rVV10": 0.38, "r²SCAN": 0.37, "PBEsol": 0.43, "LDA": 0.45, "methods_agree_on_the_sign": "yes"}, "the wurtzite phase's d33 with its plane clamped, in pm/V": {"r²SCAN+rVV10": 3.5, "r²SCAN": 3.33, "PBEsol": 4.69, "LDA": 4.8, "methods_agree_on_the_sign": "yes"}, "the wurtzite phase's thickness coupling kt², in %": {"r²SCAN+rVV10": 5.9, "r²SCAN": 5.7, "PBEsol": 7.1, "LDA": 7.1, "methods_agree_on_the_sign": "yes"}, "the wurtzite phase's C33, in GPa": {"r²SCAN+rVV10": -24, "r²SCAN": -24, "PBEsol": -24, "LDA": -25, "methods_agree_on_the_sign": "yes"}}, "r²SCAN+rVV10_structure_of_the_wurtzite_phase": {"cell_A": [[9.896, 0.0, 0.0], [0.0, 11.427, 0.0], [0.0, 0.0, 9.91]], "fractional_positions": {"Al": "0.9989 0.0098 0.0022; 0.1659 0.2424 0.0037; 0.9974 0.1598 0.2533; 0.9934 0.0070 0.5048; 0.1526 0.2532 0.5012; 0.9945 0.1683 0.7535; 0.1573 0.9259 0.2568; 0.9907 0.4947 0.5096; 0.9953 0.6707 0.7449; 0.1594 0.9215 0.7509; 0.3328 0.1682 0.2628; 0.5060 0.4068 0.2627; 0.5107 0.2472 0.5015; 0.3401 0.4959 0.0110; 0.5018 0.7480 0.9995; 0.5101 0.9198 0.2589; 0.5135 0.7510 0.5058; 0.5051 0.9122 0.7468; 0.8333 0.2434 0.0027; 0.6695 0.1605 0.2586; 0.6737 0.9983 0.5056; 0.8326 0.2481 0.5034; 0.6740 0.1634 0.7486; 0.8365 0.9223 0.2586; 0.6770 0.5017 0.5040; 0.8289 0.7519 0.5083; 0.6724 0.6693 0.7523; 0.8390 0.9225 0.7476", "Sc": "0.1600 0.4104 0.2365; 0.9976 0.4978 0.9811; 0.1611 0.7557 0.9987; 0.1582 0.7546 0.4913; 0.3333 0.9986 0.0023; 0.5011 0.2520 0.9993; 0.3363 0.9978 0.4853; 0.3293 0.1646 0.7334; 0.5058 0.4176 0.7369; 0.3393 0.6725 0.2415; 0.3305 0.4948 0.4846; 0.3342 0.6689 0.7456; 0.6697 0.9994 0.9938; 0.8311 0.4110 0.2445; 0.8340 0.7574 0.9901; 0.6698 0.6691 0.2459", "Ga": "0.1640 0.4122 0.7563; 0.9928 0.6721 0.2588; 0.8299 0.4115 0.7529; 0.6597 0.4981 0.0018", "N": "0.9969 0.0021 0.1956; 0.1649 0.2294 0.1962; 0.9937 0.1670 0.4452; 0.1438 0.4119 0.4461; 0.9993 0.0070 0.6951; 0.1463 0.2525 0.6920; 0.9994 0.1718 0.9460; 0.1818 0.4067 0.9633; 0.9943 0.5140 0.1891; 0.1576 0.7630 0.2159; 0.9809 0.6572 0.4587; 0.1478 0.9299 0.4451; 0.9977 0.5021 0.7073; 0.1534 0.7589 0.7058; 0.9986 0.6685 0.9327; 0.1535 0.9296 0.9430; 0.3368 0.0010 0.2256; 0.5021 0.2434 0.2144; 0.3308 0.1840 0.4590; 0.5197 0.4101 0.4574; 0.3338 0.9833 0.6994; 0.5160 0.2402 0.6934; 0.3247 0.1694 0.9437; 0.4949 0.4245 0.9456; 0.3471 0.4887 0.2110; 0.5057 0.7680 0.1890; 0.3478 0.6767 0.4566; 0.5215 0.9102 0.4492; 0.3213 0.4948 0.6928; 0.5173 0.7524 0.6958; 0.3403 0.6592 0.9679; 0.5002 0.9028 0.9368; 0.6702 0.0007 0.2068; 0.8331 0.2324 0.1944; 0.6714 0.1617 0.4507; 0.8323 0.4119 0.4567; 0.6705 0.9991 0.7002; 0.8334 0.2452 0.6947; 0.6768 0.1708 0.9384; 0.8193 0.4041 0.9534; 0.6531 0.4920 0.1990; 0.8407 0.7656 0.2001; 0.6713 0.6659 0.4555; 0.8361 0.9174 0.4532; 0.6816 0.5115 0.6942; 0.8330 0.7563 0.7032; 0.6578 0.6628 0.9466; 0.8487 0.9299 0.9362"}}, "run_times": ["one phase's search with PET-MAD, and its r²SCAN+rVV10 relaxations in our DFT code, 2 runs (96 atoms): 180 to 212 s each on 8 vCPUs (AMD EPYC).", "one phase's r²SCAN+rVV10 relaxations in our DFT code as a clamped film, with starts and steps from PET-MAD (96 atoms): 155 s on 8 vCPUs (AMD EPYC).", "r²SCAN+rVV10 relaxations and responses to fields and strains, for 1 phase, in our DFT code (96 atoms): 696 s on 16 vCPUs (AMD EPYC).", "the phases relaxed again in r²SCAN, in our DFT code, with steps from PET-MAD (96 atoms): 82 s on 8 vCPUs (AMD EPYC).", "r²SCAN relaxations and responses to fields and strains, for 1 phase, in our DFT code (96 atoms): 414 s on 16 vCPUs (AMD EPYC).", "the phases relaxed again in PBEsol, in our DFT code, with steps from PET-MAD (96 atoms): 41 s on 8 vCPUs (AMD EPYC).", "PBEsol relaxations and responses to fields and strains, for 1 phase, in our DFT code (96 atoms): 345 s on 16 vCPUs (AMD EPYC).", "the phases relaxed again in LDA, in our DFT code, with steps from PET-MAD (96 atoms): 63 s on 8 vCPUs (AMD EPYC).", "LDA relaxations and responses to fields and strains, for 1 phase, in our DFT code (96 atoms): 336 s on 16 vCPUs (AMD EPYC).", "HSE06 single points in our DFT code, with a search for lower electronic states (96 atoms): 11 s on one H200."]}